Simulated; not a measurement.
{"formula": "Y5Rh4Pt", "space_group": "P4/mmm", "property": "relaxed structure and formation energy", "method": {"name": "r²SCAN", "program": "dft", "known_error": "On alloys and other crystals with few anions or none in our tests, it missed measured formation enthalpies by 0.05 eV per atom and volumes by 1.5% on average. Its competing phases and elements may have used any of our builds. Put on one zero, their energies agreed within 0.13 meV per atom in nine of ten, but about one magnetic run in fifty ended in another state."}, "notes": ["A learned potential took the relaxation's first steps, and DFT finished it. No distortion of lower symmetry was looked for, except any that an order of spins or orbitals brings, so the crystal may be unstable against one.", "The values with spin–orbit coupling rest on a further run, with no atom moved. All the others leave it out.", "The hull is built from a list of measured and predicted phases of these elements, in the same method. Most of those were relaxed by a learned potential and then loosely by DFT, which in a few left the potential's cell as it was.", "In our tests the cohesive energies of 22 transition metals missed by 0.4 eV per atom on average, and a compound carries its elements' errors in proportion.", "The states at the Fermi level are averaged over about 0.1 eV.", "A label such as Y1 counts that element's sites, in the structure's order.", "The formation energy is relative to hcp Y (ferromagnetic in r²SCAN, unlike the real metal; the moments lower that metal by about 40 meV per Y atom), fcc Rh and fcc Pt.", "Our list of phases has no other structure of this formula, so none was compared."], "values": {"formation_energy_eV_per_atom": -0.953, "energy_above_hull_meV_per_atom": 17, "cohesive_energy_eV_per_atom": 5.76, "band_gap_eV": 0.0, "states_at_fermi_level_per_eV_per_atom": 0.48, "unenhanced_sommerfeld_coefficient_mJ_per_K2_per_mol_of_atoms": 1.13, "density_g_per_cm3": 8.65, "volume_Å3_per_atom": 20.17, "magnetic_order": "none", "formation_energy_with_spin_orbit_eV_per_atom": -0.943, "band_gap_with_spin_orbit_eV": 0.0, "states_at_fermi_level_with_spin_orbit_per_eV_per_atom": 0.49, "dimensions_of_bonding": 3, "is_polar": false, "nearest_neighbours_Å": {"Y–Rh": 2.96, "Y–Pt": 2.99}, "neighbours": {"Y1": "8 Rh at 2.97 Å and 6 Y (4 at 3.42 and 2 at 3.43 Å)", "Y2": "8 Rh (4 at 2.96 and 4 at 2.97 Å) and 6 Y (4 at 3.42 and 2 at 3.43 Å)", "Y3": "4 Rh at 2.96 Å, 4 Pt at 2.99 Å and 6 Y (4 at 3.42, 1 at 3.43 and 1 at 3.52 Å)", "Rh1": "8 Y (4 at 2.96 and 4 at 2.97 Å) and 6 Rh (4 at 3.42, 1 at 3.43 and 1 at 3.44 Å)", "Rh2": "8 Y (4 at 2.96 and 4 at 2.97 Å), 5 Rh (4 at 3.42 and 1 at 3.43 Å) and 1 Pt at 3.46 Å", "Pt": "8 Y at 2.99 Å, 4 Pt at 3.42 Å and 2 Rh at 3.46 Å"}, "lowest_mixture_of_other_formulas": [{"formula": "YRh", "space_group": "Pm-3m", "share_of_atoms": 0.8, "formation_energy_eV_per_atom": -0.874, "structure_is_from": "the Materials Project"}, {"formula": "YPt", "space_group": "Pnma", "share_of_atoms": 0.2, "formation_energy_eV_per_atom": -1.351, "structure_is_from": "the Materials Project"}], "energy_above_that_mixture_meV_per_atom": 17}, "structure": {"cell": {"a": 3.421, "c": 17.235}, "sites": [["Y", "1a", 0, 0, 0], ["Y", "2g", 0, 0, 0.199], ["Y", "2g", 0, 0, 0.3979], ["Rh", "2h", 0.5, 0.5, 0.0997], ["Rh", "2h", 0.5, 0.5, 0.299], ["Pt", "1d", 0.5, 0.5, 0.5]], "relaxed_in": "r²SCAN", "before_relaxation": {"source": "a calculated one from the Alexandria database", "space_group": "P4/mmm", "cell": {"a": 3.424, "c": 17.521}, "sites": [["Y", "1a", 0, 0, 0], ["Y", "2g", 0, 0, 0.199], ["Y", "2g", 0, 0, 0.3975], ["Rh", "2h", 0.5, 0.5, 0.0996], ["Rh", "2h", 0.5, 0.5, 0.2987], ["Pt", "1d", 0.5, 0.5, 0.5]]}}, "notes_on_the_results": {"notes": ["The relaxed crystal is itself among the listed phases, one from Alexandria.", "No lower state came from starting with parallel or opposed spins. The first, coarse run had moments, which died in the relaxation."]}, "run_times": {"relaxation_and_ground_state": ["The learned potential PET-MAD, first guess at the structure, which DFT may not use (10 atoms): 12 s on 4 vCPUs (AMD EPYC).", "r²SCAN single point, 11 runs: from 10 s (10 atoms, 162 k-points, light settings) to 31 s (20 atoms, 81 k-points, spin-polarised, light settings) on 4 vCPUs (AMD EPYC), summing to 3.7 min.", "r²SCAN single point (20 atoms, 100 k-points, spin-polarised, light settings): 12 s on 16 vCPUs (AMD EPYC).", "r²SCAN relaxation, 3 runs (10 atoms, 4 steps): from 11 s (400 k-points) to 18 s (256 k-points, spin-polarised) on 16 vCPUs (AMD EPYC), summing to 45 s.", "r²SCAN single point with band energies (10 atoms, 256 k-points, bands at 126 k-points): 7 s on 16 vCPUs (AMD EPYC).", "r²SCAN single point with density of states (10 atoms, 98 k-points, 784-point k-mesh for the density of states): 21 s on 4 vCPUs (AMD EPYC).", "r²SCAN+SOC single point with density of states (10 atoms, 98 k-points, 784-point k-mesh for the density of states): 20 s on 16 vCPUs (AMD EPYC).", "Together these used 39 vCPU-minutes."]}}